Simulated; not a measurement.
{"formula": "CsBa(CO3)F", "space_group": "P-6m2", "property": "band gap under pressure", "method": {"name": "r²SCAN, from cells of slightly less and more volume with the shape and atoms relaxed, at 0 K", "program": "dft", "known_error": "In our tests of r²SCAN on nine mostly stiff crystals without moments, the gap's dE/d ln V was on average 1.0 eV from the measured one and its dE/dP 7 meV per GPa, though a soft crystal's error per GPa can be many times that."}, "notes": ["The remaining notes are on the crystal's structure and ground state.", "The gap in r²SCAN is typically 20 to 30% too narrow, by our tests."], "values": {"gap_slope_with_pressure_meV_per_GPa": 78.9, "gap_slope_with_log_volume_eV": -3.25, "least_direct_gap_slope_with_log_volume_eV": -3.25, "hydrostatic_bulk_modulus_GPa": 41.2}, "structure": {"cell": {"a": 5.578, "c": 5.148}, "sites": [["Cs", "1a", 0, 0, 0], ["Ba", "1d", "1/3", "2/3", 0.5], ["C", "1f", "2/3", "1/3", 0.5], ["O", "3k", 0.8004, 0.1996, 0.5], ["F", "1c", "1/3", "2/3", 0]], "relaxed_in": "r²SCAN", "starting_structure": "a calculated one from the Open Quantum Materials Database"}, "ground_state": {"method": "r²SCAN", "program": "dft", "energy_above_hull_meV_per_atom": 6, "band_gap_eV": 4.76, "magnetic_order": "none"}, "notes_on_the_results": {"notes": ["With 2% less and more volume (steps of 0.02 in ln V), and the shape and atoms relaxed, the pressure changes by +0.86 and −0.78 GPa, which is a bulk modulus of 41.2 GPa. Each 1% of volume changes a by 0.32% and c by 0.37%.", "The r²SCAN gap changes by +65 meV when squeezed and by −65 meV when stretched, so dE/d ln V is −3.25 eV and dE/dP is 78.9 meV per GPa.", "The gap stays direct, so the least direct gap has nearly the same slope."]}, "run_times": {"this_property": ["r²SCAN relaxation in a fixed cell, 5 runs (7 atoms, 7×7×7 k-mesh): from 6 s (1 step) to 10 s (3 steps) on 4 vCPUs (AMD EPYC), summing to 36 s.", "r²SCAN single point with band energies, 3 runs (7 atoms, 80 k-points): from 6 s (bands at 37 k-points) to 6 s (bands at 41 k-points) on 4 vCPUs (AMD EPYC), summing to 18 s.", "Together these used 3.6 vCPU-minutes."]}}